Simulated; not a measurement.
{"formula": "Y2ScHfP4", "space_group": "P2/m", "property": "relaxed structure and formation energy", "method": {"name": "r²SCAN", "program": "dft", "known_error": "On compounds other than oxides and halides in our tests, it missed measured formation enthalpies by 0.06 eV per atom and volumes by 1.6% on average. Its competing phases and elements may have used one too. Put on one zero, their energies agreed within 0.13 meV per atom in nine of ten, but about one magnetic run in fifty ended in another state."}, "notes": ["A learned potential took the relaxation's first steps, and DFT finished it. No distortion of lower symmetry was looked for, except any that an order of spins or orbitals brings, so the crystal may be unstable against one.", "The values with spin–orbit coupling rest on a further run, with no atom moved. All the others leave it out.", "The hull is built from a list of measured and predicted phases of these elements, in the same method. Most of those were relaxed by a learned potential and then loosely by DFT, which in a few left the potential's cell as it was.", "In our tests the cohesive energies of 22 transition metals missed by 0.4 eV per atom on average, and a compound carries its elements' errors in proportion.", "The states at the Fermi level are averaged over about 0.1 eV.", "A label such as Y1 counts that element's sites, in the structure's order.", "Our list of phases has no other structure of this formula, so none was compared."], "structure": {"cell": {"a": 6.684, "b": 3.858, "c": 6.699, "beta": 109.31}, "sites": [["Y", "1a", 0, 0, 0], ["Y", "1e", 0.5, 0.5, 0], ["Sc", "1f", 0, 0.5, 0.5], ["Hf", "1g", 0.5, 0, 0.5], ["P", "2m", 0.2467, 0, 0.7326], ["P", "2n", 0.2582, 0.5, 0.2683]], "relaxed_in": "r²SCAN", "before_relaxation": {"source": "a calculated one from the Alexandria database", "space_group": "P2/m", "cell": {"a": 6.679, "b": 3.857, "c": 6.7, "beta": 109.3}, "sites": [["Y", "1a", 0, 0, 0], ["Y", "1e", 0.5, 0.5, 0], ["Sc", "1f", 0, 0.5, 0.5], ["Hf", "1g", 0.5, 0, 0.5], ["P", "2m", 0.2464, 0, 0.7324], ["P", "2n", 0.2578, 0.5, 0.2683]]}}, "values": {"formation_energy_eV_per_atom": -1.723, "energy_above_hull_meV_per_atom": 5, "cohesive_energy_eV_per_atom": 5.74, "band_gap_eV": 0.0, "states_at_fermi_level_per_eV_per_atom": 0.19, "unenhanced_sommerfeld_coefficient_mJ_per_K2_per_mol_of_atoms": 0.46, "density_g_per_cm3": 5.35, "volume_Å3_per_atom": 20.38, "magnetic_order": "none", "formation_energy_with_spin_orbit_eV_per_atom": -1.721, "band_gap_with_spin_orbit_eV": 0.0, "states_at_fermi_level_with_spin_orbit_per_eV_per_atom": 0.2, "dimensions_of_bonding": 3, "is_polar": false, "nearest_neighbours_Å": {"Hf–P": 2.65, "Sc–P": 2.68, "Y–P": 2.79}, "neighbours": {"Y1": "6 P at 2.81 Å [YP₆ octahedron, angles 87 to 93°]", "Y2": "6 P at 2.79 Å [YP₆ octahedron, angles 87 to 93°]", "Sc": "6 P at 2.68 Å [ScP₆ octahedron, angles 87 to 93°]", "Hf": "6 P (2 at 2.65 and 4 at 2.66 Å) [HfP₆ octahedron]", "P1": "1 Hf at 2.65 Å, 2 Sc at 2.68 Å and 3 Y (2 at 2.79 and 1 at 2.81 Å)", "P2": "2 Hf at 2.66 Å, 1 Sc at 2.68 Å and 3 Y (1 at 2.79 and 2 at 2.81 Å)"}, "shortest_distances_of_other_pairs_Å": {"Y–Y": 3.86, "Sc–Sc": 3.86, "Hf–Hf": 3.86, "Sc–Hf": 3.86, "Y–Sc": 3.87, "Y–Hf": 3.87}, "lowest_mixture_of_other_formulas": [{"formula": "YP", "space_group": "Fm-3m", "share_of_atoms": 0.5, "formation_energy_eV_per_atom": -1.872, "structure_is_from": "the Materials Project"}, {"formula": "Sc2HfP3", "space_group": "C2/m", "share_of_atoms": 0.375, "formation_energy_eV_per_atom": -1.633, "structure_is_from": "Alexandria"}, {"formula": "HfP", "space_group": "P6_3/mmc", "share_of_atoms": 0.125, "formation_energy_eV_per_atom": -1.437, "structure_is_from": "the Materials Project"}], "energy_above_that_mixture_meV_per_atom": 5}, "notes_on_the_results": {"notes": ["Through its 6 P, Y1 shares edges with 6 Y, 4 Sc and 2 Hf, and corners with 6 Hf. Through its 6 P, Y2 shares edges with 6 Y, 2 Sc and 4 Hf, and corners with 6 Sc. Through its 6 P, Sc shares edges with 6 Y, 2 Sc and 4 Hf, and corners with 6 Y. Through its 6 P, Hf shares edges with 6 Y, 4 Sc and 2 Hf, and corners with 6 Y.", "The formation energy is relative to hcp Y (ferromagnetic in r²SCAN, unlike the real metal; the moments lower that metal by about 40 meV per Y atom), hcp Sc (ferromagnetic in r²SCAN, unlike the real metal; the moments lower that metal by about 40 meV per Sc atom), hcp Hf and black P (measured enthalpies usually start from red P or else from white P, which lies higher).", "No lower state came from starting with parallel spins."]}, "run_times": {"relaxation_and_ground_state": ["The learned potential PET-MAD, first guess at the structure, which DFT may not use (8 atoms): 12 s on 4 vCPUs (Intel Xeon).", "r²SCAN single point, 4 runs (8 atoms): from 10 s (54 k-points, spin-polarised) to 23 s (224 k-points, spin-polarised, light settings) on 4 vCPUs (AMD EPYC), summing to 64 s.", "r²SCAN single point (8 atoms, 560 k-points): 8 s on 16 vCPUs (Intel Xeon).", "r²SCAN relaxation (8 atoms, 240 k-points, 4 steps): 10 s on 16 vCPUs (AMD EPYC).", "r²SCAN single point with band energies (8 atoms, 250 k-points, bands at 384 k-points): 9 s on 16 vCPUs (Intel Xeon).", "r²SCAN single point with density of states (8 atoms, 128 k-points, 1,024-point k-mesh for the density of states): 7 s on 16 vCPUs (AMD EPYC).", "r²SCAN+SOC single point with density of states (8 atoms, 128 k-points, 1,024-point k-mesh for the density of states): 34 s on 16 vCPUs (AMD EPYC).", "Together these used 23 vCPU-minutes."]}}